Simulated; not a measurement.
{"material": "amorphous SiO₂/largely crystalline HfO₂ with an oxide layer of 75% U and 25% Yb", "family": "dipole layers between amorphous silica and largely crystalline hafnia", "design": {"dopant": "U", "codopant": "Yb", "share": 25}, "added_cations_1e14_per_cm2": {"U": 5.44, "Yb": 1.81}, "method": "Learned potentials made this structure. NEP89 quenched the two films, and PET-MAD relaxed them, and then, with every mass set to 25 u, melted the middle of the stack at 5000 K, held it at 3200 K for 4.5 ps, cooled it to 1400 K in 9 ps and then to 100 K, and relaxed it. r²SCAN in VASP at 420 eV (PAW, Γ point, dipole correction) then relaxed it for up to 12 steps, towards 0.12 eV/Å. Atoms tagged 0 stayed where the potentials put them, and those tagged 2 moved as one body. A threshold shift is the vacuum step of a blank, which is the same stack with a layer of HfO₂, less this stack's. The learned potential is poor for open 4f shells, so it melted Lu in place of Yb, and only the DFT relaxation tells the two apart. There Yb is trivalent, with its 4f electrons held in the core, so their levels are left out of the gap. Our DFT code has no PAW file of Eu, Gd or Yb with 4f in the core, so VASP calculated these cells. The undoped ones are our DFT code's.", "check_against_measurements": "This method missed its check: for six elements, differences between mean shifts were 0.32 V off, where 0.25 was allowed and predicting no change gives 0.44. That supports a large change's direction, and not its size. The other quantities are unchecked. No measured shift was compared for U. No measured shift was compared for Yb.", "limits": "There is no silicon channel, gate metal or fixed charge, and the layer was put at the interface by hand. The potentials have no explicit long-range electrostatics. PET-MAD's energies favour large dipoles more than r²SCAN's do, so it probably exaggerates differences between layers. The slab's free faces can set its gap. The melt's height is fixed by an assumed volume for each oxide, which the added thickness mostly repeats.", "note": "This is one small glass. Its step scatters from glass to glass by 0.6 to 1.2 V, depending on the layer, so only the mean of many is a prediction. A state's shares are of its weight inside VASP's PAW spheres, and another division would give other shares.", "zero_of_the_shifts": "The blank only adds HfO₂ to HfO₂, which should shift nothing, yet its vacuum step lies 0.26 ± 0.05 V from that of the stack with no layer, for an unknown cause. So the zero of these shifts is unsure by about that much, and those from the blank were mostly more negative than the measured ones. This layer's mean shift is negative from the blank and positive from the stack with no layer, so the calculation doesn't show which way it moves a threshold.", "threshold_shift_of_all_cells_V": {"mean": -0.079, "standard_error": 0.065, "cells": 127, "mean_from_the_stack_with_no_layer": 0.186}, "r2SCAN": {"vacuum_step_hafnia_less_silica_eV": -0.448, "slab_gap_eV": 1.281, "highest_filled_state_shares": {"O": 0.94, "Si": 0.0, "Hf": 0.05, "Yb": 0.0, "U": 0.01}, "lowest_empty_state_shares": {"O": 0.02, "Si": 0.0, "Hf": 0.0, "Yb": 0.0, "U": 0.98}, "threshold_shift_V": -1.192, "largest_force_left_eV_per_angstrom": 0.152, "dopants": {"U": {"effective_coordination_number": 4.85, "oxygen_bond_angstrom": 2.037, "share_of_its_oxygens_on_Si": 0.36, "share_of_its_oxygens_on_Hf": 0.36}, "Yb": {"effective_coordination_number": 5.46, "oxygen_bond_angstrom": 2.198, "share_of_its_oxygens_on_Si": 0.25, "share_of_its_oxygens_on_Hf": 0.58}}, "Si_O_Si_bridges": 42, "oxygens_on_one_Si": 12, "O_O_bonds": 0}, "HSE06_on_that_structure": {"slab_gap_eV": 2.703}, "structure_from_the_learned_potentials": {"cell_angstrom": [10.5, 10.5, 30.0], "elements": "O O Si O Si O Si O O O O Si O Si O O Si O O O O O O Si O O O O Si O O O Si Si Si O O Si O O Si O Si O O Si Si O O Si O Si Si O Si Si O O O O O O O O O O O Si O O Si Si O O Hf Hf O O O Hf Hf O O O O Hf Hf O Hf O Hf Hf O O O O O O O Hf Hf O O O O O O O O O Hf Hf O O O Hf Hf O O Hf O Hf O O O O Hf O Hf Hf O Hf Hf O O O O O Hf O Hf O O O O Yb O O O O O O O O O O O O U O U U Yb O O O U U O U O O O", "tags": "00001100111011010101000000110000100001011011001110101111010001100100101011122122111212212221211121221111211112211212122221222111222112221212122111111111111111111111111111111", "positions_angstrom": [[2.664, 7.051, 7.413], [5.564, 3.476, 7.884], [6.219, 0.589, 6.914], [2.446, 10.055, 8.824], [5.486, 2.461, 11.154], [1.048, 1.437, 15.165], [6.163, 3.412, 6.384], [1.375, 8.033, 5.38], [9.662, 9.13, 11.684], [6.705, 6.785, 9.965], [3.266, 7.609, 13.353], [8.824, 4.387, 7.202], [8.655, 9.916, 15.051], [7.925, 0.574, 15.885], [7.292, 1.156, 8.026], [0.302, 6.971, 12.336], [5.41, 6.345, 5.89], [4.166, 7.322, 9.64], [6.736, 7.254, 5.581], [10.466, 10.439, 9.602], [0.376, 8.959, 7.632], [8.032, 5.595, 7.882], [9.531, 3.603, 8.442], [0.558, 3.048, 8.464], [3.46, 4.846, 8.463], [6.916, 9.828, 6.18], [7.015, 2.953, 11.32], [8.04, 0.332, 10.489], [0.179, 8.973, 6.033], [4.008, 6.889, 5.196], [3.392, 2.081, 8.484], [5.607, 4.732, 5.566], [0.133, 2.913, 11.526], [7.649, 8.38, 6.372], [3.836, 6.4, 8.34], [9.908, 4.815, 6.061], [5.872, 1.86, 5.917], [9.561, 0.094, 10.893], [5.21, 6.528, 7.489], [1.085, 8.156, 10.074], [8.062, 3.554, 12.396], [7.77, 8.082, 7.982], [5.575, 7.936, 10.239], [9.273, 6.999, 9.962], [9.162, 8.438, 5.734], [3.307, 0.58, 7.862], [7.98, 6.819, 8.972], [10.15, 1.339, 11.698], [9.347, 3.951, 11.475], [0.934, 4.253, 5.956], [6.13, 9.32, 9.557], [4.21, 3.451, 8.748], [6.772, 0.334, 9.511], [8.964, 1.807, 16.149], [1.015, 9.378, 9.021], [4.799, 8.154, 13.336], [0.987, 2.714, 5.334], [4.579, 3.513, 10.332], [1.383, 4.032, 7.485], [1.86, 5.415, 5.323], [4.829, 0.07, 7.61], [0.919, 3.009, 10.066], [5.57, 1.171, 10.184], [2.594, 0.757, 6.407], [7.766, 3.491, 6.402], [7.102, 4.575, 13.271], [0.278, 0.039, 5.527], [2.464, 6.873, 5.793], [5.394, 8.174, 11.82], [0.528, 1.597, 7.716], [10.332, 7.686, 11.001], [1.073, 1.298, 6.186], [5.915, 6.686, 17.214], [1.193, 6.885, 17.575], [8.738, 5.161, 20.676], [2.435, 8.74, 24.383], [0.965, 8.744, 22.989], [9.918, 1.734, 19.128], [8.935, 8.752, 22.782], [2.437, 1.739, 24.382], [0.909, 6.971, 19.659], [10.005, 10.486, 21.187], [3.712, 3.678, 17.251], [1.289, 10.492, 24.804], [4.352, 3.5, 21.148], [2.436, 5.237, 24.38], [10.353, 3.49, 23.267], [0.706, 7.121, 14.98], [7.69, 5.242, 24.367], [3.734, 6.989, 24.753], [5.099, 6.991, 23.277], [3.723, 1.63, 20.569], [3.733, 10.49, 24.758], [10.114, 8.65, 19.28], [2.4, 10.492, 20.928], [6.704, 1.364, 14.926], [8.936, 1.741, 22.785], [7.686, 3.497, 20.494], [0.968, 5.239, 22.984], [5.097, 10.491, 23.28], [2.931, 7.931, 17.348], [10.047, 6.943, 21.19], [4.925, 10.394, 21.131], [7.287, 8.645, 19.078], [3.682, 8.745, 22.797], [7.562, 6.767, 20.587], [1.244, 4.657, 15.188], [5.479, 5.089, 19.265], [0.217, 3.717, 17.201], [6.211, 8.742, 22.984], [5.1, 3.49, 23.277], [10.408, 5.653, 16.654], [10.217, 3.53, 21.092], [6.213, 1.739, 22.99], [4.725, 8.888, 18.876], [10.354, 6.991, 23.266], [3.706, 5.369, 20.592], [8.986, 6.994, 24.735], [6.543, 10.489, 24.802], [7.688, 8.742, 24.369], [8.939, 5.243, 22.782], [5.972, 7.15, 19.311], [1.289, 3.491, 24.804], [8.984, 10.494, 24.745], [3.685, 1.738, 22.796], [4.918, 7.106, 21.094], [0.647, 3.426, 19.154], [9.238, 4.632, 15.058], [7.691, 1.74, 24.373], [10.351, 10.494, 23.27], [3.733, 3.486, 24.753], [8.672, 8.739, 20.576], [8.725, 1.823, 20.706], [6.213, 5.242, 22.983], [6.544, 3.494, 24.798], [1.292, 6.988, 24.798], [0.848, 3.211, 12.938], [8.984, 3.492, 24.738], [3.485, 8.829, 20.669], [3.685, 5.237, 22.797], [6.146, 10.441, 18.949], [0.967, 1.742, 22.988], [6.545, 6.993, 24.797], [2.056, 2.043, 19.433], [3.418, 6.461, 16.033], [9.936, 8.656, 13.952], [4.357, 4.199, 14.446], [3.925, 1.5, 15.262], [5.762, 7.251, 14.301], [4.913, 1.467, 19.02], [2.097, 8.742, 19.076], [8.634, 6.633, 16.465], [1.416, 9.723, 13.659], [4.904, 2.135, 12.624], [1.923, 4.915, 19.77], [9.915, 5.415, 18.99], [3.716, 6.576, 18.721], [2.713, 9.552, 16.25], [2.803, 0.177, 14.501], [4.571, 9.691, 13.846], [7.446, 6.044, 14.908], [4.701, 5.174, 17.217], [0.823, 0.06, 19.524], [6.499, 4.394, 15.909], [7.08, 0.24, 17.214], [2.378, 7.09, 21.04], [10.297, 2.892, 14.954], [1.947, 6.057, 13.805], [8.417, 7.166, 13.725], [5.57, 2.871, 14.524], [7.574, 0.228, 20.372], [2.763, 5.156, 12.496], [8.647, 2.554, 13.532]]}, "structure_after_r2SCAN": {"cell_angstrom": [10.5, 10.5, 30.0], "elements": "O O Si O Si O Si O O O O Si O Si O O Si O O O O O O Si O O O O Si O O O Si Si Si O O Si O O Si O Si O O Si Si O O Si O Si Si O Si Si O O O O O O O O O O O Si O O Si Si O O Hf Hf O O O Hf Hf O O O O Hf Hf O Hf O Hf Hf O O O O O O O Hf Hf O O O O O O O O O Hf Hf O O O Hf Hf O O Hf O Hf O O O O Hf O Hf Hf O Hf Hf O O O O O Hf O Hf O O O O Yb O O O O O O O O O O O O U O U U Yb O O O U U O U O O O", "tags": "00001100111011010101000000110000100001011011001110101111010001100100101011122122111212212221211121221111211112211212122221222111222112221212122111111111111111111111111111111", "positions_angstrom": [[2.664, 7.051, 7.413], [5.564, 3.476, 7.884], [6.219, 0.589, 6.914], [2.446, 10.055, 8.824], [5.256, 2.355, 11.238], [1.258, 1.659, 15.067], [6.163, 3.412, 6.384], [1.375, 8.033, 5.38], [9.656, 9.123, 11.626], [6.712, 6.796, 9.954], [3.328, 7.711, 13.09], [8.824, 4.387, 7.202], [8.657, 10.006, 14.83], [7.923, 0.677, 15.635], [7.292, 1.156, 8.026], [0.328, 6.978, 12.292], [5.41, 6.345, 5.89], [4.18, 7.34, 9.626], [6.736, 7.254, 5.581], [10.464, 10.46, 9.59], [0.376, 8.959, 7.632], [8.032, 5.595, 7.882], [9.531, 3.603, 8.442], [0.558, 3.048, 8.464], [3.46, 4.846, 8.463], [6.916, 9.828, 6.18], [6.686, 2.842, 11.856], [8.025, 0.371, 10.487], [0.179, 8.973, 6.033], [4.008, 6.889, 5.196], [3.392, 2.081, 8.484], [5.607, 4.732, 5.566], [0.015, 2.909, 11.462], [7.649, 8.38, 6.372], [3.836, 6.4, 8.34], [9.908, 4.815, 6.061], [5.872, 1.86, 5.917], [9.544, 0.096, 10.872], [5.21, 6.528, 7.489], [1.091, 8.166, 10.054], [7.983, 3.683, 12.402], [7.77, 8.082, 7.982], [5.599, 7.974, 10.178], [9.29, 6.975, 9.933], [9.162, 8.438, 5.734], [3.307, 0.58, 7.862], [7.985, 6.817, 8.962], [10.093, 1.334, 11.714], [9.138, 3.835, 11.269], [0.934, 4.253, 5.956], [6.154, 9.338, 9.462], [4.21, 3.451, 8.748], [6.771, 0.35, 9.497], [9.074, 1.818, 15.927], [1.012, 9.393, 9.014], [4.836, 8.296, 13.213], [0.987, 2.714, 5.334], [4.568, 3.495, 10.334], [1.383, 4.032, 7.485], [1.86, 5.415, 5.323], [4.829, 0.07, 7.61], [0.891, 2.994, 10.062], [5.568, 1.163, 10.206], [2.594, 0.757, 6.407], [7.766, 3.491, 6.402], [7.164, 4.876, 13.163], [0.278, 0.039, 5.527], [2.464, 6.873, 5.793], [5.481, 8.337, 11.731], [0.528, 1.597, 7.716], [10.335, 7.684, 10.962], [1.073, 1.298, 6.186], [6.045, 6.665, 16.878], [1.275, 7.032, 17.348], [8.709, 5.344, 20.333], [2.367, 8.943, 24.017], [0.897, 8.946, 22.624], [9.926, 1.949, 18.81], [8.867, 8.954, 22.416], [2.369, 1.941, 24.016], [0.875, 7.195, 19.369], [9.946, 10.677, 20.829], [3.319, 3.995, 17.202], [1.221, 10.694, 24.438], [4.309, 3.691, 20.803], [2.368, 5.439, 24.014], [10.285, 3.692, 22.901], [0.747, 7.306, 14.877], [7.622, 5.444, 24.001], [3.666, 7.192, 24.387], [5.031, 7.193, 22.911], [3.704, 1.827, 20.23], [3.665, 10.692, 24.392], [10.068, 8.856, 18.944], [2.387, 10.687, 20.59], [6.763, 1.45, 14.636], [8.868, 1.943, 22.419], [7.673, 3.699, 20.103], [0.9, 5.442, 22.618], [5.029, 10.693, 22.914], [2.975, 8.147, 17.102], [9.973, 7.153, 20.834], [4.911, 10.566, 20.733], [7.188, 8.837, 18.809], [3.614, 8.947, 22.431], [7.511, 6.889, 20.168], [1.198, 4.819, 14.983], [5.381, 5.199, 18.929], [0.21, 3.865, 16.935], [6.143, 8.944, 22.618], [5.032, 3.692, 22.911], [10.405, 5.897, 16.487], [10.18, 3.734, 20.748], [6.145, 1.941, 22.624], [4.661, 9.034, 18.462], [10.286, 7.194, 22.9], [3.65, 5.553, 20.283], [8.918, 7.196, 24.369], [6.475, 10.691, 24.436], [7.62, 8.945, 24.003], [8.871, 5.445, 22.416], [5.937, 7.296, 18.952], [1.221, 3.693, 24.438], [8.916, 10.696, 24.379], [3.617, 1.94, 22.43], [4.884, 7.295, 20.723], [0.664, 3.616, 18.902], [9.151, 4.887, 15.056], [7.623, 1.942, 24.007], [10.283, 10.696, 22.904], [3.665, 3.689, 24.387], [8.634, 8.949, 20.237], [8.689, 2.023, 20.35], [6.145, 5.444, 22.617], [6.476, 3.697, 24.432], [1.224, 7.191, 24.432], [0.726, 3.311, 12.844], [8.916, 3.695, 24.372], [3.457, 9.029, 20.341], [3.617, 5.439, 22.431], [6.066, 10.621, 18.659], [0.899, 1.944, 22.622], [6.477, 7.195, 24.431], [2.034, 2.252, 19.173], [3.436, 6.657, 15.755], [10.014, 8.765, 13.867], [4.283, 4.275, 14.396], [4.077, 1.661, 15.208], [5.78, 7.359, 14.163], [4.846, 1.65, 18.649], [2.067, 8.938, 18.756], [8.708, 7.01, 16.269], [1.473, 9.947, 13.461], [4.433, 2.006, 12.594], [1.853, 5.151, 19.522], [9.904, 5.62, 18.622], [3.751, 6.732, 18.382], [2.724, 9.753, 15.949], [2.87, 0.441, 14.296], [4.597, 9.803, 13.777], [7.453, 6.26, 14.87], [4.627, 5.229, 16.938], [0.803, 0.258, 19.206], [6.417, 4.268, 15.729], [7.053, 0.388, 16.945], [2.349, 7.315, 20.706], [10.343, 3.079, 14.9], [2.046, 6.224, 13.704], [8.42, 7.344, 13.631], [5.58, 2.966, 14.308], [7.542, 0.45, 20.002], [2.75, 5.19, 12.403], [8.687, 2.824, 13.572]]}, "run_times": ["melt and quench of 2 cells with the learned potential PET-MAD, 64 runs (173 atoms): 2,969 to 5,810 s each on 4 vCPUs (AMD EPYC, Intel Xeon).", "r²SCAN relaxation in VASP, 127 runs (173 atoms): 1,730 to 6,597 s each on 16 vCPUs (AMD EPYC, Intel Xeon).", "HSE06 single point in VASP, 4 runs (173 atoms): 1,782 to 3,195 s each on 16 vCPUs (AMD EPYC, Intel Xeon).", "r²SCAN relaxation in VASP, with no result as it passed its time limit: 24,004 s on 16 vCPUs (Intel Xeon)."]}